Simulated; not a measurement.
{"formula": "Mn2Pd5Al", "space_group": "Pbam", "property": "relaxed structure and formation energy", "method": {"name": "r²SCAN", "program": "dft", "known_error": "On magnetic metals in our tests, it missed measured formation enthalpies by 0.08 eV per atom and volumes by 2% on average. Its competing phases and elements may have used any of our builds. Put on one zero, their energies agreed within 0.13 meV per atom in nine of ten, but about one magnetic run in fifty ended in another state."}, "notes": ["A learned potential took the relaxation's first steps, and DFT finished it. No distortion of lower symmetry was looked for, except any that an order of spins or orbitals brings, so the crystal may be unstable against one.", "The hull is built from a list of measured and predicted phases of these elements, in the same method. Most of those were relaxed by a learned potential and then loosely by DFT, which in a few left the potential's cell as it was.", "In our tests the cohesive energies of 22 transition metals missed by 0.4 eV per atom on average, and a compound carries its elements' errors in proportion.", "The states at the Fermi level are averaged over about 0.1 eV.", "A label such as Pd1 counts that element's sites, in the structure's order.", "The formation energy is relative to antiferromagnetic δ-Mn (lower in r²SCAN than its usual form), fcc Pd (ferromagnetic in r²SCAN, unlike the real metal; the moments lower that metal by about 10 meV per Pd atom) and fcc Al.", "Our list of phases has no other structure of this formula, so none was compared.", "r²SCAN can give a metal moments that are too large, or that the real one lacks, and can choose the wrong order."], "values": {"formation_energy_eV_per_atom": -0.635, "energy_above_hull_meV_per_atom": 0, "cohesive_energy_eV_per_atom": 4.45, "band_gap_eV": 0.0, "states_at_fermi_level_per_eV_per_atom": 0.23, "unenhanced_sommerfeld_coefficient_mJ_per_K2_per_mol_of_atoms": 0.54, "density_g_per_cm3": 9.47, "volume_Å3_per_atom": 14.66, "magnetic_order": "ferromagnetic", "kind_of_order_is_decided_in_this_method": true, "net_moment_μB_per_formula_unit": 9.32, "dimensions_of_bonding": 3, "is_polar": false, "nearest_neighbours_Å": {"Pd–Al": 2.55, "Mn–Pd": 2.66}, "neighbours": {"Mn": "10 Pd at 2.66 to 2.78 Å and 2 Al at 3.04 Å [cuboctahedron]", "Pd1": "4 Mn at 2.70 Å, 2 Al at 2.71 Å and 6 Pd (2 at 2.79 and 4 at 2.88 Å) [cuboctahedron]", "Pd2": "2 Al at 2.55 Å, 4 Mn (2 at 2.70, 1 at 2.71 and 1 at 2.77 Å) and 7 Pd at 2.85 to 3.08 Å", "Pd3": "1 Al at 2.58 Å, 4 Mn (2 at 2.66 and 2 at 2.78 Å) and 7 Pd at 2.72 to 2.90 Å [cuboctahedron]", "Al": "8 Pd (4 at 2.55, 2 at 2.58 and 2 at 2.71 Å) and 4 Mn at 3.04 Å [distorted cuboctahedron]"}, "shortest_distances_of_other_pairs_Å": {"Mn–Mn": 3.54}, "lowest_mixture_of_other_formulas": [{"formula": "Mn7Pd9", "space_group": "I4/mmm", "share_of_atoms": 0.4, "formation_energy_eV_per_atom": -0.521, "structure_is_from": "the Materials Project"}, {"formula": "Pd2Al", "space_group": "Pnma", "share_of_atoms": 0.375, "formation_energy_eV_per_atom": -0.828, "structure_is_from": "the Materials Project"}, {"formula": "MnPd2", "space_group": "Pnma", "share_of_atoms": 0.225, "formation_energy_eV_per_atom": -0.454, "structure_is_from": "the Materials Project"}], "energy_above_that_mixture_meV_per_atom": -14}, "structure": {"cell": {"a": 5.424, "b": 10.629, "c": 4.067}, "sites": [["Mn", "4g", 0.1825, 0.1382, 0], ["Pd", "2b", 0, 0, 0.5], ["Pd", "4g", 0.1891, 0.3922, 0], ["Pd", "4h", 0.0724, 0.74, 0.5], ["Al", "2d", 0, 0.5, 0.5]], "relaxed_in": "r²SCAN", "before_relaxation": {"source": "a calculated one from the Alexandria database", "space_group": "Pbam", "cell": {"a": 5.457, "b": 10.69, "c": 4.091}, "sites": [["Mn", "4g", 0.185, 0.1385, 0], ["Pd", "2b", 0, 0, 0.5], ["Pd", "4g", 0.1912, 0.3921, 0], ["Pd", "4h", 0.0701, 0.7403, 0.5], ["Al", "2d", 0, 0.5, 0.5]]}}, "notes_on_the_results": {"notes": ["The relaxed crystal is itself among the listed phases, one from Alexandria.", "Its electrons could fill whole bands, but these overlap the next by at least 1.33 eV."]}, "run_times": {"relaxation_and_ground_state": ["The learned potential PET-OMat, first guess at the structure, which DFT may not use (16 atoms): 8 s on 4 vCPUs (AMD EPYC).", "r²SCAN single point (16 atoms, 48 k-points, spin-polarised): 18 s on 4 vCPUs (Intel Xeon).", "r²SCAN single point, 17 runs (spin-polarised): from 13 s (16 atoms, 192 k-points, light settings) to 71 s (32 atoms, 180 k-points) on 16 vCPUs, summing to 8.2 min.", "r²SCAN relaxation, 4 runs (spin-polarised): from 18 s (16 atoms, 180 k-points, 5 steps) to 1.7 min (32 atoms, 180 k-points, 5 steps) on 16 vCPUs (AMD EPYC), summing to 3.3 min.", "r²SCAN single point with band energies (16 atoms, 360 k-points, bands at 183 k-points, spin-polarised): 58 s on 16 vCPUs (AMD EPYC).", "Together these used 3.3 vCPU-hours."]}}